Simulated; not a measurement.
{"formula": "Cr3RhS6", "space_group": "R-3", "property": "magnetic ground state among collinear orders", "method": {"name": "r²SCAN", "program": "dft", "known_error": "On insulators without a U in our tests, it told rightly whether a magnet has a net moment or is an antiferromagnet in 124 of 135, missed measured ordered moments by 0.4 μB on average, and gave an order to 9 of 22 that really have none. Its competing phases and elements may have used one too. Put on one zero, their energies agreed within 0.13 meV per atom in nine of ten, but about one magnetic run in fifty ended in another state."}, "notes": ["The moments are spins alone, and a site's is that within a sphere whose radius is about 0.4 of its atom's shortest bond.", "A label such as Cr1 counts that element's sites, in the structure's order."], "caution": "Some of these results are doubtful; see the notes after them.", "structure": {"cell": {"a": 5.936, "c": 16.8}, "sites": [["Cr", "3a", 0, 0, 0], ["Cr", "6c", 0, 0, 0.3223], ["Rh", "3b", 0, 0, 0.5], ["S", "18f", 0.0111, 0.3531, 0.2537]], "relaxed_in": "r²SCAN", "starting_structure": "a calculated one from the Alexandria database"}, "values": {"magnetic_order": "ferrimagnetic", "kind_of_order_is_decided_in_this_method": true, "net_moment_μB_per_formula_unit": 3.0, "magnetisation_T": 0.2, "site_moments_μB": {"Cr1": -2.6, "Cr2": 2.64, "Rh": 0.1}, "list_of_orders": [{"order": "the ground state's order (spins opposed in all of the Cr1–Cr2 pairs at 3.48 Å and all at 5.33 Å)", "energy_meV_per_magnetic_atom": -15.1}, {"order": "spins opposed in all of the Cr1–Cr2 pairs at 3.48 Å and none at 5.33 Å", "energy_meV_per_magnetic_atom": -11.1}, {"order": "spins opposed in none of the Cr1–Cr2 pairs at 3.48 Å and all at 5.33 Å", "energy_meV_per_magnetic_atom": -6.7}, {"order": "parallel spins", "energy_meV_per_magnetic_atom": 0}]}, "ground_state": {"method": "r²SCAN", "program": "dft", "energy_above_hull_meV_per_atom": 30}, "notes_on_the_results": {"notes": ["By their coarse meshes of k-points, the list's energies can be several meV off.", "Spins are opposed in all of the Cr1–Cr2 pairs at 3.43 Å and in none of the Cr2–Cr2 pairs at 3.45 Å.", "This is the lowest state found from 11 collinear starts. The list's distances and energies, per Cr, are from rougher runs with fewer k-points, on the structure relaxed from parallel spins. With the two compared states relaxed and with the full k-points, this state lies 26 meV per Cr below parallel spins. The list leaves out further states, from +2.1 up.", "Without a U, the gap in r²SCAN of a compound with moments on an open d shell can be several times too narrow."]}}